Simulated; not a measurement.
{"formula": "V4GaAlN2", "space_group": "P-6m2", "property": "surface energy and work function", "of": {"face": "(0 0 0 1)", "termination": "half a plane of Ga, with V at 2.12 Å beneath it as cut"}, "method": {"name": "r²SCAN on a slab", "program": "dft", "known_error": "In our r²SCAN tests on four faces of Fe and Ni, work functions were 0.25 to 1.0 eV too low, and Fe's mean surface energy matched measurement; other magnets' are untested."}, "notes": ["The slab was started in the crystal's magnetic order, and no other was tried at the face.", "The surface stress is rough: in our test on one face of a metal, it went from 0.8 to 1.9 N/m with the mesh and the thickness.", "The moments are sizes, for each element's outermost atoms, however deep those lie. Each is within a sphere whose radius is about 0.4 of its atom's shortest bond, so a change in that bond at the face changes the value by that alone.", "The cut leaves half of one plane on each side, and a face that ends in a whole plane can have very different values.", "The cut breaks 42.3 V–Ga (2.67 to 2.69 Å) and 14.1 Ga–Ga (2.86 Å) bonds per nm², for the two new faces together.", "The slab is bare and stoichiometric. A learned potential (PET-OMat) chose its cut and starting positions, from which r²SCAN relaxed it. A reconstruction may have been missed, and no other thickness was tried.", "The remaining notes are on the crystal's structure and ground state.", "r²SCAN can give a metal moments that are too large, or that the real one lacks, and can choose the wrong order."], "caution": "The crystal's structure or ground state is in some doubt; see the notes after the results.", "values": {"surface_energy_J_per_m2": 2.34, "work_function_eV": 4.73, "tensile_surface_stress_averaged_over_directions_N_per_m": 1.3, "outer_atoms_move_out_from_slab_middle_A": {"Ga": -0.1}, "moment_within_spheres_of_topmost_atoms_μB": {"V": {"least": 0.45, "greatest": 0.85}}, "their_moment_within_spheres_in_the_crystal_μB": {"V": 0.74}}, "structure": {"cell": {"a": 2.862, "c": 13.137}, "sites": [["V", "2g", 0, 0, 0.3348], ["V", "2h", "1/3", "2/3", 0.1614], ["Ga", "1a", 0, 0, 0], ["Al", "1d", "1/3", "2/3", 0.5], ["N", "2i", "2/3", "1/3", 0.2478]], "relaxed_in": "r²SCAN", "starting_structure": "a calculated one, made by putting other elements into a structure from the Materials Project or the Crystallography Open Database and relaxing it with the learned potential PET-OMat", "slab": {"atoms": 32, "thickness_A": 13.1, "surface_cell": {"a": 2.87, "b": 9.88, "gamma": 90.0}}}, "ground_state": {"method": "r²SCAN", "program": "dft", "energy_above_hull_meV_per_atom": 46, "magnetic_order": "antiferromagnetic"}, "notes_on_the_results": {"notes": ["Another cut of this face gives 2.44 J/m², as the mean of its two sides.", "The remaining notes are on the crystal's structure and ground state.", "In its magnetic order, a distortion strains the crystal by up to 0.3%, which is averaged out in the structure that is given."]}, "run_times": {"this_property": ["The learned potential PET-OMat, first guess at the structure, which DFT may not use (16 atoms): 12 s on 4 vCPUs (AMD EPYC).", "The learned potential PET-OMat, screening and relaxations of candidate slabs, 4 runs: from 78 s (at most 96 atoms, 1 face) to 3.9 min (at most 96 atoms, 9 faces) on 16 vCPUs, summing to 8.2 min.", "r²SCAN relaxation in a fixed cell, 4 runs (spin-polarised, cell with vacuum): from 30 s (16 atoms, 104 k-points, 4 steps) to 9.7 min (80 atoms, 21 k-points, 7 steps) on 16 vCPUs, summing to 13 min.", "r²SCAN single point, 4 runs (spin-polarised): from 46 s (16 atoms, 1,330 k-points) to 3.4 min (48 atoms, 95 k-points, cell with vacuum) on 16 vCPUs, summing to 9.2 min.", "r²SCAN single point, 2 runs (16 atoms, spin-polarised): 4.1 min (1,045 k-points) and 12 min (209 k-points, cell with vacuum) on 4 vCPUs.", "r²SCAN single point, 2 runs (spin-polarised, cell with vacuum): 8 s (32 atoms, 114 k-points) and 14 s (80 atoms, 50 k-points) on one H100 GPU.", "r²SCAN relaxation in a fixed cell (80 atoms, 21 k-points, spin-polarised, cell with vacuum, 6 steps): 12 min on 16 vCPUs (Intel Xeon).", "r²SCAN single point (80 atoms, 50 k-points, spin-polarised, cell with vacuum): 18 min on 16 vCPUs (Intel Xeon).", "Together these used 17 vCPU-hours and 22 s of an H100.", "These runs were for 5 cuts of its faces together."]}}